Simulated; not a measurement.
{"formula": "W2IrPt", "space_group": "Pmm2", "property": "plasma frequency and Fermi velocity", "method": {"name": "r²SCAN", "program": "The DFT code and BoltzTraP2 26.3.1", "known_error": "In our tests on 28 metals, its plasma frequencies missed the measured ones by 13% in the median and were mostly too high, most of all in the magnets Fe and FeSn, at 1.7 and 2.6 times the measured."}, "notes": ["BoltzTraP2 interpolated the bands from 528 irreducible k-points. The sums over the Fermi surface are at 300 K, without spin–orbit coupling. The plasma frequency is Drude's, unscreened. All electrons are taken to have one mean free path λ, which isn't calculated. Correlations that make electrons heavier are left out."], "values": {"plasma_frequency_eV": 5.47, "rms_fermi_velocity_1e5_m_per_s": 6.21, "resistivity_times_mean_free_path_1e-16_ohm_m2": 10.5, "lowest_plasma_frequency_eV": 4.03, "highest_plasma_frequency_eV": 6.48, "resistivity_times_mean_free_path_along_best_axis_1e-16_ohm_m2": 7.91, "resistivity_times_mean_free_path_along_worst_axis_1e-16_ohm_m2": 16.8}, "structure": {"cell": {"a": 2.755, "b": 4.464, "c": 4.89}, "sites": [["W", "1a", 0, 0, 0], ["W", "1b", 0, 0.5, 0.3366], ["Ir", "1c", 0.5, 0, 0.497], ["Pt", "1d", 0.5, 0.5, 0.8382]], "relaxed_in": "r²SCAN", "starting_structure": "a calculated one from the Alexandria database"}, "ground_state": {"method": "r²SCAN", "program": "dft", "energy_above_hull_meV_per_atom": 0, "magnetic_order": "none"}, "notes_on_the_results": {"notes": ["The plasma frequency is 6.48 eV along a, 5.61 along b and 4.03 along c, with a root mean square of 5.47. On their own k-mesh, these sums have 0.45 states per eV and atom at the Fermi level.", "The resistivity times λ is 7.91 × 10⁻¹⁶ Ω m² along a, 9.93 along b and 16.8 along c, with a harmonic mean of 10.5."]}, "run_times": {"this_property": ["r²SCAN single point with band energies, 3 runs (4 atoms, 672 k-points): from 14 s (bands at 208 k-points) to 19 s (bands at 528 k-points) on 4 vCPUs (AMD EPYC), summing to 47 s.", "BoltzTraP2, band interpolation and Boltzmann transport, 2 runs (4 atoms, 6 bands): 9 s (208 irreducible k-points) and 10 s (528 irreducible k-points) on 4 vCPUs (AMD EPYC).", "Together these used 4.4 vCPU-minutes."]}}